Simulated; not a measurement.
{"molecule": "ZrCp(OH)", "what": "How (cyclopentadienyl)(hydroxo)zirconium ionises, takes up an electron and breaks into ions, in the gas", "formula": "C5H6OZr", "ligands": {"Cp": "cyclopentadienyl", "OH": "hydroxo"}, "about": "Each species is calculated as one molecule in vacuum, in its lowest form found. Molecules are chosen to fill series, and some have never been made.", "series": ["The ions of MCp(OH), in the gas", "The ions of Zr(OH)X, in the gas", "The ions of ZrCpX, in the gas", "The ions of ZrCp₂₋ₙ(OH)ₙ, in the gas", "The ions of ZrCp(OH)ₙ, in the gas", "Ions by the loss of Cp from MCp(OH), in the gas", "Ions by the loss of X from Zr(OH)X, in the gas", "Ions by the loss of Cp from ZrCpX, in the gas", "Ions by the loss of Cp from ZrCp(OH)ₙ, in the gas", "Ions by the loss of OH from MCp(OH), in the gas", "Ions by the loss of OH from Zr(OH)X, in the gas", "Ions by the loss of X from ZrCpX, in the gas", "Ions by the loss of OH from ZrCp(OH)ₙ, in the gas"], "method": {"program": "PySCF 2.15.1, with density fitting. Our own code converges most of its orbitals, by direct minimisation, moves the atoms, and does some of its sums in a faster order.", "structures": "Relaxed in ωB97X-D3(BJ) and def2-TZVP (def2-SVP on C and H past 12 atoms), with core potentials beyond Kr, and with diffuse s and p functions for an anion. Differences of its forces gave the harmonic vibrations. Hirshfeld's charges and spins rest on spherical, spin-restricted Hartree–Fock atoms in their ground configurations, with fractional fillings.", "search": "A neutral's shapes, conformers and spins were searched with the learned potential OrbMol-v2, and then with DFT. Each ion was relaxed in its likely spins, first in def2-SVP, from the neutral's structure, from forms that the potential proposed and, with up to 8 atoms, from stretched and bent ones. It's the lowest form that any start reached, even if its bonds changed. Other isomers weren't searched for, and may lie lower.", "energies": "Differences of single points on those structures, with all electrons and scalar relativity (X2C), in x2c-TZVPPall with diffuse s, p and d functions (on H, x2c-TZVPall with a diffuse s). Each electronic state is the lowest found in ωB97X-D3(BJ), and the other methods start from it. Open shells are unrestricted, and so is a singlet where that was found to lower it. The main method is ωB97M-V, whose VV10 term is added after convergence, and B2GP-PLYP is a double hybrid. Each species has the spin that is lowest in ωB97M-V, unless all three other functionals put another lower. PBE0, and r²SCAN more so, tend to spread a hole or an extra electron too widely, which makes such ions too stable. An anion counts only if it holds its electron, in ωB97M-V and at its own structure, since the energy of one that doesn't depends on the basis.", "CCSD(T)": "On BHandHLYP's determinant of the same state, in x2c-QZVPPall with diffuse s to f functions (on H, x2c-TZVPPall with diffuse s and p). The empty orbitals are cut to the natural ones with fillings over about 10⁻⁴, and MP2 adds the rest. The valence is correlated, with the outer core of groups 1 to 12 and the filled d shell of groups 13 and 14. It isn't extrapolated to a complete basis.", "shared_terms": "Every method's value includes the same spin–orbit shift, from two-component X2C with Boettger's screening, in a split-valence basis, with 30% exact and 70% non-collinear Slater exchange, whose spin part is scaled where a transition metal's spin would otherwise change. In tests that scaling itself lowered a state by up to 0.14 eV (2% of an ionisation energy), and which states had it isn't recorded. The shift can also miss much of a degenerate level's lowering, which matters most in small radicals of heavy metals. Adiabatic values and thresholds are for 0 K, with the same unscaled zero-point energies. Vertical ones have none. An affinity is positive where the anion lies below the neutral.", "neutrals_whose_search_was_refined_in_PBE0-D3(BJ)_in_dft": ["Zr(OH)", "Cp", "OH"]}, "checks_against_measurements": ["On 24 measured vertical ionisation energies of transition metals' compounds (d⁰ and d¹⁰ halides and oxides, metallocenes and two carbonyls), ωB97M-V is off by a mean of 0.22 eV (2.3%), which passes the limit of 5% that was set beforehand, as do its trends. It had no case like this one, so this counts as unchecked.", "On 23 measured adiabatic ionisation energies of transition metals' compounds (small oxides, carbonyls, Cp compounds and three monofluorides), ωB97M-V is off by a mean of 0.22 eV (2.9%), which passes the limit of 5% that was set beforehand, as do its trends. It had no case like this one, so this counts as unchecked.", "On 36 measured adiabatic electron affinities of transition metals' compounds (mostly oxides and carbonyls, with only two halides), ωB97M-V is off by a mean of 0.20 eV (9.8%), which passes the limit of 12% that was set beforehand, as do its trends. It had no case like this one, so this counts as unchecked.", "On 14 measured vertical detachment energies (two thirds of them of metal halides' closed-shell anions), ωB97M-V is off by a mean of 0.13 eV (2.7%), but that is too few to judge. It gave no value for 1 more. Its mean signed error is -2.0%, and its largest is 0.22 eV. Its differences between related molecules are 17% off, and 5 of the 5 that are clearly not zero have the right sign. The other methods' mean errors are PBE0-D3(BJ) 11.1% on 14, r²SCAN-D4 15.0% on 14, B2GP-PLYP-D3(BJ) 5.4% on 14, CCSD(T) 1.2% on 14.", "On 16 measured thresholds of dissociative ionisation (of halomethanes, three hydrides and three carbonyls), ωB97M-V is off by a mean of 0.25 eV (2.1%), which passes the limit of 3% that was set beforehand, as do its trends. It had no case like this one, so this counts as unchecked.", "Vertical affinities and the other thresholds have no check of their own."], "check_of_the_search": "120 of these molecules, of up to 25 atoms, were drawn at random and calculated again from other starts, with twice the search. Of 63 main-group ones, 59 kept their ionisation energies and adiabatic affinity within 0.05 eV (about 0.5% of an ionisation energy), and in 1 a value changed by over 0.2 eV or only one search found the ion. Of 57 with a transition metal, 54 kept their ionisation energies and adiabatic affinity within 0.05 eV (about 0.5% of an ionisation energy), and in none a value changed by over 0.2 eV or only one search found the ion.", "check_in_a_second_code": "Psi4 1.11 repeated ωB97M-V's single points for 56 small molecules drawn at random, from its own first guess and with no search for the electronic state. Of 99 adiabatic ionisation energies and affinities, 88 agree within 0.02 eV (about 0.2% of an ionisation energy, or 1% of an affinity), and 9 differ by over 0.1 eV. In 8 of those Psi4's total energies are the higher, as they would be if it stopped in a higher state. The median difference is 0.3 meV. ", "doubts": ["Some of these results are doubtful; see the notes after them."], "ionisation": {"vertical_ionisation_energy": {"eV": {"ωB97M-V": 5.66, "PBE0-D3(BJ)": 5.82, "r²SCAN-D4": 5.94, "B2GP-PLYP-D3(BJ)": 5.81, "CCSD(T)": 5.89}, "agreement": "They agree on its sign, and span 0.28 eV (5% of ωB97M-V's).", "of_which_eV": {"spin–orbit": 0.0}}, "adiabatic_ionisation_energy": {"eV": {"ωB97M-V": 5.64, "PBE0-D3(BJ)": 5.78, "r²SCAN-D4": 5.9, "B2GP-PLYP-D3(BJ)": 5.79, "CCSD(T)": 5.86}, "agreement": "They agree on its sign, and span 0.26 eV (5% of ωB97M-V's).", "of_which_eV": {"zero-point": 0.02, "spin–orbit": 0.0}}, "the_ion's_relaxation_from_the_neutral's_structure_in_ωB97M-V_eV": -0.04, "the_orbital_that_is_emptied_in_ωB97M-V": {"percent_on": {"Zr 5s": 50, "Zr 4d": 45}, "rms_radius_Å": 1.9, "without_that_electron_it_is_a": "doublet"}}, "attachment": {"vertical_electron_affinity": {"eV": {"ωB97M-V": 0.09, "PBE0-D3(BJ)": 0.3, "r²SCAN-D4": 0.33, "B2GP-PLYP-D3(BJ)": 0.14, "CCSD(T)": 0.21}, "agreement": "They agree on its sign, and span 0.24 eV (267% of ωB97M-V's).", "of_which_eV": {"spin–orbit": -0.01}}, "adiabatic_electron_affinity": {"eV": {"ωB97M-V": 0.2, "PBE0-D3(BJ)": 0.36, "r²SCAN-D4": 0.4, "B2GP-PLYP-D3(BJ)": 0.2, "CCSD(T)": 0.3}, "agreement": "They agree on its sign, and span 0.20 eV (100% of ωB97M-V's).", "of_which_eV": {"zero-point": 0.07, "spin–orbit": -0.01}}, "anion's_vertical_detachment_energy": {"eV": {"ωB97M-V": 0.27, "PBE0-D3(BJ)": 0.44, "r²SCAN-D4": 0.47, "B2GP-PLYP-D3(BJ)": 0.29, "CCSD(T)": 0.37}, "agreement": "They agree on its sign, and span 0.20 eV (74% of ωB97M-V's).", "of_which_eV": {"spin–orbit": -0.01}}, "the_ion's_relaxation_from_the_neutral's_structure_in_ωB97M-V_eV": -0.04, "the_extra_electron's_orbital_in_the_relaxed_anion_in_ωB97M-V": {"percent_on": {"Zr 4d": 80, "C 2p": 12, "beyond the free atoms' filled and partly filled shells": 5}, "rms_radius_Å": 1.9, "without_that_electron_it_is_a": "triplet"}}, "breaking": {"a_threshold_is": "The least energy that an electron has to bring, for two parts at rest in their lowest forms. An ion can appear later than that, since no barrier or rate of breaking is calculated, and attachment happens only at the molecule's resonances, which aren't calculated either. A negative threshold means that the step gives out energy. To break a bond into neutrals or an ion pair, an electron usually has to excite the molecule first, which can take several eV more than the energy given. Only the breaks that are listed were calculated, and another, such as one within a ligand or the loss of H2 or HX, may need less.", "breaks": [{"parts": [{"species": "Zr(OH)", "name": "hydroxozirconium", "spins": {"Zr(OH)": "doublet", "Zr(OH)⁺": "triplet", "Zr(OH)⁻": "triplet"}, "in_ωB97M-V_eV": {"adiabatic ionisation energy": 6.21, "adiabatic electron affinity": 0.44}}, {"species": "Cp", "name": "cyclopentadienyl radical", "spins": {"Cp": "doublet", "Cp⁺": "triplet", "Cp⁻": "singlet"}, "in_ωB97M-V_eV": {"adiabatic ionisation energy": 8.32, "adiabatic electron affinity": 1.78}}], "thresholds": [{"bond dissociation energy at 0 K": "ZrCp(OH) → Zr(OH) + Cp", "eV": {"ωB97M-V": 4.48, "PBE0-D3(BJ)": 4.74, "r²SCAN-D4": 4.63, "B2GP-PLYP-D3(BJ)": 4.75, "CCSD(T)": 4.54}, "agreement": "They agree on its sign, and span 0.27 eV (6% of ωB97M-V's).", "of_which_eV": {"zero-point": -0.15, "spin–orbit": -0.03}}, {"dissociative ionisation": "e⁻ + ZrCp(OH) → Zr(OH)⁺ + Cp + 2 e⁻", "eV": {"ωB97M-V": 10.69, "PBE0-D3(BJ)": 10.73, "r²SCAN-D4": 10.63, "B2GP-PLYP-D3(BJ)": 10.88, "CCSD(T)": 10.89}, "agreement": "They agree on its sign, and span 0.26 eV (2% of ωB97M-V's).", "of_which_eV": {"zero-point": -0.14, "spin–orbit": 0.0}, "dissociation_energy_of_ZrCp(OH)⁺_into_these_in_ωB97M-V_eV": 5.05}, {"dissociative ionisation": "e⁻ + ZrCp(OH) → Zr(OH) + Cp⁺ + 2 e⁻", "eV": {"ωB97M-V": 12.79, "PBE0-D3(BJ)": 12.98, "r²SCAN-D4": 12.82, "B2GP-PLYP-D3(BJ)": 12.93, "CCSD(T)": 12.93}, "agreement": "They agree on its sign, and span 0.19 eV (1% of ωB97M-V's).", "of_which_eV": {"zero-point": -0.08, "spin–orbit": -0.03}, "dissociation_energy_of_ZrCp(OH)⁺_into_these_in_ωB97M-V_eV": 7.15}, {"dissociative attachment": "e⁻ + ZrCp(OH) → Zr(OH)⁻ + Cp", "eV": {"ωB97M-V": 4.04, "PBE0-D3(BJ)": 4.1, "r²SCAN-D4": 4.02, "B2GP-PLYP-D3(BJ)": 4.38, "CCSD(T)": 4.1}, "agreement": "They agree on its sign, and span 0.36 eV (9% of ωB97M-V's).", "of_which_eV": {"zero-point": -0.19, "spin–orbit": 0.0}, "dissociation_energy_of_ZrCp(OH)⁻_into_these_in_ωB97M-V_eV": 4.24}, {"dissociative attachment": "e⁻ + ZrCp(OH) → Zr(OH) + Cp⁻", "eV": {"ωB97M-V": 2.69, "PBE0-D3(BJ)": 3.01, "r²SCAN-D4": 2.94, "B2GP-PLYP-D3(BJ)": 2.91, "CCSD(T)": 2.72}, "agreement": "They agree on its sign, and span 0.32 eV (12% of ωB97M-V's).", "of_which_eV": {"zero-point": -0.15, "spin–orbit": -0.03}, "dissociation_energy_of_ZrCp(OH)⁻_into_these_in_ωB97M-V_eV": 2.89}, {"ion pair": "e⁻ + ZrCp(OH) → Zr(OH)⁺ + Cp⁻ + e⁻", "eV": {"ωB97M-V": 8.91, "PBE0-D3(BJ)": 8.99, "r²SCAN-D4": 8.94, "B2GP-PLYP-D3(BJ)": 9.04, "CCSD(T)": 9.08}, "agreement": "They agree on its sign, and span 0.17 eV (2% of ωB97M-V's).", "of_which_eV": {"zero-point": -0.13, "spin–orbit": 0.0}}]}, {"parts": [{"species": "ZrCp", "name": "(cyclopentadienyl)zirconium", "spins": {"ZrCp": "quartet", "ZrCp⁺": "triplet", "ZrCp⁻": "triplet"}, "in_ωB97M-V_eV": {"adiabatic ionisation energy": 5.34, "adiabatic electron affinity": 0.64}}, {"species": "OH", "name": "hydroxyl radical", "spins": {"OH": "doublet", "OH⁺": "triplet", "OH⁻": "singlet"}, "in_ωB97M-V_eV": {"adiabatic ionisation energy": 12.98, "adiabatic electron affinity": 1.7}}], "thresholds": [{"bond dissociation energy at 0 K": "ZrCp(OH) → ZrCp + OH", "eV": {"ωB97M-V": 5.68, "PBE0-D3(BJ)": 5.44, "r²SCAN-D4": 5.51, "B2GP-PLYP-D3(BJ)": 5.82, "CCSD(T)": 5.8}, "agreement": "They agree on its sign, and span 0.38 eV (7% of ωB97M-V's).", "of_which_eV": {"zero-point": -0.12, "spin–orbit": 0.0}}, {"dissociative ionisation": "e⁻ + ZrCp(OH) → ZrCp⁺ + OH + 2 e⁻", "eV": {"ωB97M-V": 11.02, "PBE0-D3(BJ)": 10.92, "r²SCAN-D4": 11.01, "B2GP-PLYP-D3(BJ)": 11.15, "CCSD(T)": 11.24}, "agreement": "They agree on its sign, and span 0.32 eV (3% of ωB97M-V's).", "of_which_eV": {"zero-point": -0.1, "spin–orbit": 0.0}, "dissociation_energy_of_ZrCp(OH)⁺_into_these_in_ωB97M-V_eV": 5.38}, {"dissociative ionisation": "e⁻ + ZrCp(OH) → ZrCp + OH⁺ + 2 e⁻", "eV": {"ωB97M-V": 18.65, "PBE0-D3(BJ)": 18.4, "r²SCAN-D4": 18.51, "B2GP-PLYP-D3(BJ)": 18.75, "CCSD(T)": 18.73}, "agreement": "They agree on its sign, and span 0.35 eV (2% of ωB97M-V's).", "of_which_eV": {"zero-point": -0.16, "spin–orbit": 0.01}, "dissociation_energy_of_ZrCp(OH)⁺_into_these_in_ωB97M-V_eV": 13.01}, {"dissociative attachment": "e⁻ + ZrCp(OH) → ZrCp⁻ + OH", "eV": {"ωB97M-V": 5.03, "PBE0-D3(BJ)": 4.83, "r²SCAN-D4": 4.87, "B2GP-PLYP-D3(BJ)": 5.15, "CCSD(T)": 4.92}, "agreement": "They agree on its sign, and span 0.32 eV (6% of ωB97M-V's).", "of_which_eV": {"zero-point": -0.14, "spin–orbit": 0.0}, "dissociation_energy_of_ZrCp(OH)⁻_into_these_in_ωB97M-V_eV": 5.23}, {"dissociative attachment": "e⁻ + ZrCp(OH) → ZrCp + OH⁻", "eV": {"ωB97M-V": 3.97, "PBE0-D3(BJ)": 3.87, "r²SCAN-D4": 3.9, "B2GP-PLYP-D3(BJ)": 4.08, "CCSD(T)": 4.02}, "agreement": "They agree on its sign, and span 0.21 eV (5% of ωB97M-V's).", "of_which_eV": {"zero-point": -0.12, "spin–orbit": 0.01}, "dissociation_energy_of_ZrCp(OH)⁻_into_these_in_ωB97M-V_eV": 4.17}, {"ion pair": "e⁻ + ZrCp(OH) → ZrCp⁺ + OH⁻ + e⁻", "eV": {"ωB97M-V": 9.32, "PBE0-D3(BJ)": 9.34, "r²SCAN-D4": 9.4, "B2GP-PLYP-D3(BJ)": 9.41, "CCSD(T)": 9.46}, "agreement": "They agree on its sign, and span 0.14 eV (2% of ωB97M-V's).", "of_which_eV": {"zero-point": -0.1, "spin–orbit": 0.0}}]}], "notes": ["In ωB97M-V the lowest dissociative ionisation here is e⁻ + ZrCp(OH) → Zr(OH)⁺ + Cp + 2 e⁻, at 10.69 eV. It's the lowest in the other methods too.", "In ωB97M-V the lowest dissociative attachment here is e⁻ + ZrCp(OH) → Zr(OH) + Cp⁻, at 2.69 eV. It's the lowest in the other methods too."]}, "structures": [{"species": "ZrCp(OH)", "spin": "triplet", "⟨S²⟩_in_ωB97M-V": 2.0, "spins_relaxed": ["singlet", "triplet"], "electronic_energies_of_other_low_spins_over_this_one_eV": {"singlet": {"ωB97M-V": 0.09, "PBE0-D3(BJ)": 0.15, "r²SCAN-D4": 0.15, "B2GP-PLYP-D3(BJ)": 0.14, "note": "This is a mixture of spins (⟨S²⟩ is 0.99 in ωB97M-V), so the pure singlet's gap may differ much. It's probably about twice as large."}}, "starts_relaxed": {"by the learned potential": 66, "by DFT": 2}, "in_ωB97X-D3(BJ)": {"parts": [{"part": "Zr", "count": 1, "Hirshfeld_charge_e": 0.38, "Hirshfeld_spin": 1.74}, {"part": "Cp", "count": 1, "distances_Å": {"Zr–C": [2.447, 2.456, 2.505, 2.521, 2.551]}, "Hirshfeld_charge_e": -0.12, "Hirshfeld_spin": 0.23}, {"part": "OH", "count": 1, "distances_Å": {"Zr–O": 1.951}, "Hirshfeld_charge_e": -0.25, "Hirshfeld_spin": 0.03}], "angles_degrees": {"Cp–Zr–O": [174]}, "zero_point_energy_eV": 2.621, "atoms_Å": "Zr 0.000 0.000 0.000; C -2.160 1.064 0.690; C -2.548 -0.031 -0.120; C -2.066 0.191 -1.431; C -1.375 1.434 -1.444; C -1.433 1.979 -0.125; H -2.398 1.193 1.746; H -3.109 -0.905 0.214; H -2.210 -0.472 -2.284; H -0.932 1.912 -2.318; H -1.049 2.950 0.187; O 1.792 -0.662 0.394; H 2.682 -0.954 0.580"}}, {"species": "ZrCp(OH)⁺", "spin": "doublet", "⟨S²⟩_in_ωB97M-V": 0.75, "spins_relaxed": ["doublet", "quartet"], "starts_relaxed": {"by the learned potential": 44, "by DFT": 6}, "in_ωB97X-D3(BJ)": {"parts": [{"part": "Zr", "count": 1, "Hirshfeld_charge_e": 0.96, "Hirshfeld_spin": 0.88}, {"part": "Cp", "count": 1, "distances_Å": {"Zr–C": [2.383, 2.394, 2.448, 2.466, 2.502]}, "Hirshfeld_charge_e": 0.2, "Hirshfeld_spin": 0.12}, {"part": "OH", "count": 1, "distances_Å": {"Zr–O": 1.906}, "Hirshfeld_charge_e": -0.16, "Hirshfeld_spin": 0.01}], "angles_degrees": {"Cp–Zr–O": [170]}, "zero_point_energy_eV": 2.638, "atoms_Å": "Zr 0.000 0.000 0.000; C -2.253 0.174 0.791; C -1.418 0.928 1.675; C -0.582 0.005 2.377; C -0.905 -1.305 1.933; C -1.927 -1.206 0.955; H -3.046 0.575 0.155; H -1.458 2.008 1.833; H 0.146 0.258 3.151; H -0.444 -2.231 2.285; H -2.400 -2.044 0.437; O 1.122 0.545 -1.441; H 1.713 0.780 -2.161"}}, {"species": "ZrCp(OH)⁻", "spin": "quartet", "⟨S²⟩_in_ωB97M-V": 3.75, "spins_relaxed": ["doublet", "quartet"], "electronic_energies_of_other_low_spins_over_this_one_eV": {"doublet": {"ωB97M-V": -0.18, "PBE0-D3(BJ)": 0.09, "r²SCAN-D4": 0.05, "B2GP-PLYP-D3(BJ)": 0.03}}, "starts_relaxed": {"by the learned potential": 44, "by DFT": 6}, "in_ωB97X-D3(BJ)": {"parts": [{"part": "Zr", "count": 1, "Hirshfeld_charge_e": -0.09, "Hirshfeld_spin": 2.37}, {"part": "Cp", "count": 1, "distances_Å": {"Zr–C": [2.425, 2.445, 2.467, 2.501, 2.513]}, "Hirshfeld_charge_e": -0.57, "Hirshfeld_spin": 0.59}, {"part": "OH", "count": 1, "distances_Å": {"Zr–O": 2.013}, "Hirshfeld_charge_e": -0.34, "Hirshfeld_spin": 0.04}], "angles_degrees": {"Cp–Zr–O": [157]}, "zero_point_energy_eV": 2.553, "atoms_Å": "Zr 0.000 0.000 0.000; C -2.049 1.145 0.758; C -2.509 0.099 -0.097; C -2.031 0.357 -1.415; C -1.271 1.566 -1.382; C -1.285 2.056 -0.037; H -2.272 1.249 1.821; H -3.118 -0.752 0.206; H -2.221 -0.256 -2.296; H -0.798 2.050 -2.238; H -0.819 2.979 0.315; O 1.953 -0.200 0.442; H 2.732 -0.719 0.625"}}], "notes_on_the_results": {"doubts": ["The methods disagree on the spin of ZrCp(OH)⁻: the doublet is lower in ωB97M-V, by up to 0.18 eV. The relaxed ZrCp(OH)⁻ is taken as the quartet in every method.", "In the reference determinant of B2GP-PLYP-D3(BJ), Zr(OH) is a mixture of spins (⟨S²⟩ is 0.98, against 0.75 for a pure doublet), which makes B2GP-PLYP-D3(BJ) less sure.", "In the reference determinant of B2GP-PLYP-D3(BJ), Zr(OH)⁻ is a mixture of spins (⟨S²⟩ is 2.21, against 2.00 for a pure triplet), which makes B2GP-PLYP-D3(BJ) less sure.", "The doublet of ZrCp lies too close to its quartet to be sure of its spin.", "In ωB97M-V, ZrCp⁻ is a mixture of spins (⟨S²⟩ is 2.20, against 2.00 for a pure triplet), and no energy is corrected for that."]}, "run_times": ["search over shapes, conformers and spins, with the learned potential OrbMol-v2, 2 runs (11 to 13 atoms): 45 to 97 s each on 4 vCPUs (AMD EPYC).", "ωB97X-D3(BJ) relaxations of a neutral species, with its vibrations, and its single points in four functionals and with spin–orbit coupling, and its ions at that structure, its Hartree–Fock orbitals and its dipole in small fields, in PySCF, 2 runs (11 to 13 atoms): 787 to 1,433 s each on 8 vCPUs (AMD EPYC).", "CCSD(T) in a quadruple-zeta basis, in PySCF, 12 runs (11 to 13 atoms): 1,392 to 6,753 s each on 16 vCPUs (AMD EPYC, Intel Xeon).", "search over the ions' shapes, conformers and spins, with the learned potential OrbMol-v2, 4 runs (3 to 13 atoms): 28 to 85 s each on 4 vCPUs (AMD EPYC).", "ωB97X-D3(BJ) relaxations of a cation, with its vibrations, and its single points in four functionals and with spin–orbit coupling, in PySCF, 2 runs (11 to 13 atoms): 658 to 1,090 s each on 8 vCPUs (AMD EPYC, Intel Xeon).", "ωB97X-D3(BJ) relaxations of an anion, with its vibrations, and its single points in four functionals and with spin–orbit coupling, in PySCF, 2 runs (11 to 13 atoms): 1,229 to 2,088 s each on 8 vCPUs (AMD EPYC, Intel Xeon).", "ωB97X-D3(BJ) relaxations of a neutral species, with its vibrations, and its single points in four functionals and with spin–orbit coupling, and its ions at that structure, its Hartree–Fock orbitals and its dipole in small fields, in PySCF, 3 runs (2 to 10 atoms): 21 to 519 s each on 4 vCPUs (AMD EPYC).", "CCSD(T) in a quadruple-zeta basis, in PySCF, 6 runs (2 to 3 atoms): 8 to 316 s each on 4 vCPUs (AMD EPYC).", "ωB97X-D3(BJ) relaxations of a cation, with its vibrations, and its single points in four functionals and with spin–orbit coupling, in PySCF, 3 runs (2 to 10 atoms): 16 to 537 s each on 4 vCPUs (AMD EPYC).", "ωB97X-D3(BJ) relaxations of an anion, with its vibrations, and its single points in four functionals and with spin–orbit coupling, in PySCF, 3 runs (2 to 10 atoms): 16 to 441 s each on 4 vCPUs (AMD EPYC).", "CCSD(T) in a quadruple-zeta basis, in PySCF, 3 runs (10 atoms): 145 to 487 s each on 8 vCPUs (AMD EPYC, Intel Xeon)."]}